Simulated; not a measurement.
{"formula": "RbHgSbSe3", "space_group": "P2_1/c", "property": "electric field gradients and quadrupole couplings", "method": {"name": "r²SCAN+rVV10", "program": "dft", "known_error": "These runs use's own PAW data, which differ from the ground state's."}, "notes": ["The gradients are for atoms at rest. Vzz is the tensor's principal value of largest size. A coupling is the size of eQVzz/h, for the isotope's tabulated quadrupole moment Q (Stone, IAEA, INDC(NDS)-0833, 2021). A site's number counts its element's sites in the structure's order.", "Spin–orbit coupling is left out, which can move the gradients at and beside Hg and Sb. In our tests it moved some heavy elements' by next to nothing, and Bi's in Bi₂Se₃ by over half.", "We haven't compared a gradient at Hg with measurement, so the known error doesn't cover it.", "The remaining notes are on the crystal's structure and ground state.", "The gap in r²SCAN+rVV10 is typically 20 to 30% too narrow, by our tests."], "structure": {"cell": {"a": 7.716, "b": 11.276, "c": 8.885, "beta": 106.77}, "sites": [["Rb", "4e", 0.0083, 0.2364, 0.3786], ["Hg", "4e", 0.411, 0.7488, 0.4779], ["Sb", "4e", 0.4367, 0.0014, 0.2334], ["Se", "4e", 0.2241, 0.5504, 0.4558], ["Se", "4e", 0.2233, 0.5519, 0.9044], ["Se", "4e", 0.3647, 0.2295, 0.2165]], "relaxed_in": "r²SCAN+rVV10", "starting_structure": "a measured one from the Crystallography Open Database"}, "values": {"sites": {"Rb": {"Vzz_1e21_V_per_m2": -2.03, "asymmetry": 0.56, "isotope": "87Rb", "quadrupole_coupling_size_MHz": 6.57, "highest_NQR_line_MHz": 3.45}, "Hg": {"Vzz_1e21_V_per_m2": -15.3, "asymmetry": 0.49, "Vzz_axis": "at 28° to its shortest bond (to Se)", "isotope": "201Hg", "quadrupole_coupling_size_MHz": 143, "highest_NQR_line_MHz": 74.4}, "Sb": {"Vzz_1e21_V_per_m2": -18.7, "asymmetry": 0.18, "isotope": "121Sb", "quadrupole_coupling_size_MHz": 246, "highest_NQR_line_MHz": 73.2}, "Se1": {"Vzz_1e21_V_per_m2": -29.7, "asymmetry": 0.19}, "Se2": {"Vzz_1e21_V_per_m2": -29.0, "asymmetry": 0.24}, "Se3": {"Vzz_1e21_V_per_m2": 15.3, "asymmetry": 0.78}}}, "ground_state": {"method": "r²SCAN+rVV10", "program": "dft", "energy_above_hull_meV_per_atom": 0, "magnetic_order": "none"}, "run_times": {"this_property": ["r²SCAN+rVV10 single point with electric field gradients (24 atoms, 60 k-points): 60 s on 4 vCPUs (Intel Xeon)."]}}